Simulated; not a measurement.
{"formula": "FeS2", "space_group": "Pa-3", "property": "the elastic constants, and the bulk, shear and Young's moduli", "method": {"name": "small strains, starting from the crystal as relaxed in LAK", "program": "VASP 6.6.1", "run_in": "LAK", "as_run": ["VASP strained the relaxed crystal, in LAK."], "in_general": "The cell is strained slightly along each independent direction, its atoms are relaxed, and the elastic constants are read from the stresses, in the ground state's own method and magnetic order. The moduli are Hill's means for a dense polycrystal at 0 K. They say how a perfect crystal gives at first, and nothing of when it yields or breaks. Our DFT code, VASP or ABINIT gives the forces and stresses, and our own scripts fit the constants to them. Outside our DFT code they also relax the atoms, and they correct VASP's stress for its cutoff."}, "notes": ["VASP strained the relaxed crystal, in LAK."], "values": {"bulk_modulus_in_GPa": null, "shear_modulus_in_GPa": null, "Young's_modulus_in_GPa": null}, "structure": {"cell": {"a": 5.983}, "sites": [["Fe", "4a", 0, 0, 0], ["S", "8c", 0.3993, 0.3993, 0.3993]], "relaxed_in": "LAK", "starting_structure": "a measured one from the Crystallography Open Database"}, "notes_on_the_results": {"notes": ["Stiffness: no result. A strained cell's calculation didn't finish."]}, "run_times": {"this_calculation": ["The learned potential PET-OMat, finite-difference Hessian to precondition DFT's relaxation, 4 runs (12 atoms): 12 s each on 4 vCPUs (AMD EPYC), summing to 48 s.", "VASP, LAK relaxation in a fixed cell for the elastic constants, 3 runs (12 atoms, 10×10×10 k-mesh, spin-polarised): from 2.2 h (5 steps) to 7.0 h (7 steps) on 32 vCPUs (AMD EPYC), summing to 14 h.", "VASP, LAK relaxation in a fixed cell for the elastic constants, unfinished (12 atoms, 10×10×10 k-mesh, spin-polarised): 10 h on 32 vCPUs (AMD EPYC).", "Together these used 753 vCPU-hours."]}}